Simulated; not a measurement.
{"formula": "CaRh2GaSi", "space_group": "P4/nmm", "property": "orbital make-up of the electronic states", "method": {"name": "r²SCAN, with Löwdin's projections of the states", "program": "our DFT code", "known_error": "In our tests on 61 crystals, our DFT code and VASP agreed within 0.05 eV on a centre and 1 point on a share nine times in ten, but another choice of orbitals often changes a share by 10 to 60% of itself, and typically moves a centre by 0.1 eV, or by 0.3 for an early metal's d and 0.7 for a metal's p."}, "notes": ["Our DFT code projects the states on free atoms' orbitals, made orthogonal by Löwdin's method, and our own script averages over energy, so counts and shares are approximate.", "A shell's centre is the mean energy of the middle 80% of its filled states, over all its element's atoms, and its marks are the means around their 10% and 90% points. Its count includes its share of the bonds, so a formally empty shell has one too.", "Energies are from the Fermi level, and states are counted down to −12 eV, or −17 for Ga 4s, Ga 4p and Si 3p. A shell may have gaps between its marks, so its centre is a mean and needn't be a level. Weight in a distant band can pull a mark far out, and the centre too.", "Densities of states are of both spins, and are converged to about 5%, except beside narrow peaks and in dips. Those at the Fermi level are averaged over about 0.1 eV, so beside a steep edge they take in its tail.", "The rest of the states lies in shells that aren't named, such as most elements' outer s, or in no orbital, as between the atoms. Most metals' empty p shells aren't projected on, so their neighbours' counts and shares take in part of that weight.", "The empty d shell of Ca is projected on for the shares, and not for the counts.", "The d shell of Ca is wide enough to take in part of the neighbours' states, so its weight at the Fermi level can be too high."], "structure": {"origin_choice": 2, "cell": {"a": 4.135, "c": 10.005}, "sites": [["Ca", "2c", 0.25, 0.25, 0.2479], ["Rh", "2a", 0.75, 0.25, 0], ["Rh", "2c", 0.25, 0.25, 0.6442], ["Ga", "2b", 0.75, 0.25, 0.5], ["Si", "2c", 0.25, 0.25, 0.8799]], "relaxed_in": "r²SCAN", "starting_structure": "a calculated one from the Open Quantum Materials Database"}, "values": {"filled_shells": {"Rh 4d": {"electrons_per_atom": 8.5, "centre_eV": -2.98, "lower_mark_eV": -5.0, "upper_mark_eV": -1.5}, "Ga 4s": {"electrons_per_atom": 1.2, "centre_eV": -6.88, "lower_mark_eV": -9.1, "upper_mark_eV": -2.5}, "Ga 4p": {"electrons_per_atom": 2.2, "centre_eV": -3.44, "lower_mark_eV": -7.4, "upper_mark_eV": -0.6}, "Si 3p": {"electrons_per_atom": 2.9, "centre_eV": -3.88, "lower_mark_eV": -5.5, "upper_mark_eV": -1.0}}, "states_at_the_fermi_level_per_eV_per_atom": 0.34, "mean_states_per_eV_per_atom_in_ranges_from_the_fermi_level": {"−1.5 to 0 eV": 0.38, "−0.3 to 0 eV": 0.32, "0 to 0.3 eV": 0.4, "0 to 1.5 eV": 0.49}, "shares_at_the_fermi_level_percent": {"Rh 4d": 37, "Ga 4p": 23, "Si 3p": 13, "Ca 3d": 12, "Ga 4s": 3, "the rest": 11}, "states_at_the_fermi_level_per_eV_per_atom_of_its_element": {"Ca 3d": 0.21, "Rh 4d": 0.31, "Ga 4s": 0.058, "Ga 4p": 0.38, "Si 3p": 0.21}}, "ground_state": {"method": "r²SCAN", "program": "our DFT code", "energy_above_hull_meV_per_atom": 0, "magnetic_order": "none"}, "notes_on_the_results": {"notes": ["Within 1.5 eV of the Fermi level the density of states, per eV and atom and averaged over about 0.1 eV, is highest (0.65) at +0.65 eV. Within 1.5 eV of the Fermi level it is lowest (0.31) at −1.20 eV."]}, "run_times": {"this_property": ["Our DFT code, r²SCAN single point with density of states, 2 runs (10 atoms, 324 k-points, 1,792-point k-mesh for the density of states): 13 to 18 s each on 16 vCPUs (AMD EPYC).", "Of these, the runs added for the analysis of the shells (methods run: r²SCAN) used 4.8 vCPU-minutes.", "Of these, the runs added for the analysis of the Fermi level (methods run: r²SCAN) used 3.5 vCPU-minutes.", "A calculation may also rest on runs that weren't added for it."]}}